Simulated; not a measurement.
{"formula": "BiSb7Te12", "space_group": "C2/m", "property": "electronic permittivity and Born charges", "method": {"name": "HSE06 perturbation theory, with the ions held, on the structure from r²SCAN+rVV10", "program": "dft", "known_error": "In our tests of HSE06 on 19 crystals without moments, the electronic permittivity was typically 2% from the measured one, and at worst 35% too low."}, "notes": ["The structure's stability wasn't tested in HSE06.", "The remaining notes are on the crystal's structure and ground state.", "The ground state's band edges weren't searched for again with spin–orbit coupling, so its gap with that may be too wide. The ground state's two gaps alone don't show whether spin–orbit coupling has inverted the bands.", "Without spin–orbit coupling, the gap in r²SCAN+rVV10 of a compound of Pb, Bi or Po can be far wider than the real one, as it is in PbTe and Bi₂Te₃.", "With spin–orbit coupling a gap in r²SCAN+rVV10 is usually too narrow, unless the bands are inverted, so it needn't be nearer the real one than the gap without."], "caution": "Some of these results are doubtful; see the notes after them.", "values": {"electronic_permittivity": null, "refractive_index": null, "principal_refractive_indices": null, "birefringence": null, "reflectance_below_the_gap": null, "electronic_polarisability_Å3_per_formula_unit": null, "electronic_permittivity_tensor": null, "born_charges_e": null}, "structure": {"cell": {"a": 14.898, "b": 17.192, "c": 11.474, "beta": 115.62}, "sites": [["Bi", "4i", 0.1035, 0, 0.8066], ["Sb", "4i", 0.3949, 0, 0.1879], ["Sb", "8j", 0.1004, 0.2498, 0.8055], ["Sb", "8j", 0.146, 0.375, 0.1919], ["Sb", "8j", 0.1477, 0.1257, 0.1908], ["Te", "2a", 0, 0, 0], ["Te", "2b", 0, 0.5, 0], ["Te", "4g", 0, 0.2499, 0], ["Te", "4i", 0.2198, 0, 0.6411], ["Te", "4i", 0.2852, 0, 0.3531], ["Te", "8j", 0.0341, 0.3754, 0.3547], ["Te", "8j", 0.0393, 0.1284, 0.3591], ["Te", "8j", 0.215, 0.2503, 0.6455], ["Te", "8j", 0.2491, 0.3741, -0.0004]], "relaxed_in": "r²SCAN+rVV10", "starting_structure": "an ordered model of a disordered alloy, made by putting other elements into a structure from the Materials Project or the Crystallography Open Database and relaxing it with the learned potential PET-OMat"}, "ground_state": {"method": "r²SCAN+rVV10", "program": "dft", "energy_above_hull_meV_per_atom": 0, "magnetic_order": "none"}, "notes_on_the_results": {"notes": ["The numbers that follow are only as calculated, and are too unsure to count as results. The response to a field didn't converge with the k-points of our usual mesh, and no finer one was run.", "Electronic permittivity ε∞, with the ions held: 32.92 along b, and from 15.99 to 30.19 in the plane of a and c, with a mean of 26.37. Well below the gap and above the vibrations, the mean gives a refractive index of 5.135, and the birefringence is 1.738. Light that passes straight through the layers has indices of 5.485 and 5.737, which differ by 0.252.", "Born charges in e, as means over directions, with their range over an element's sites: Bi +7.27, Sb +7.22 to +7.71, Te −6.60 to −4.17.", "Where the gap without exact exchange is narrow or closed, as it is here, HSE06's electronic permittivity can be far off.", "Spin–orbit coupling may invert the bands, and these values, which leave it out, could then be far off."]}, "run_times": {"this_property": ["HSE06 single point (40 atoms, 9 k-points): 1.9 min on 16 vCPUs (AMD EPYC).", "HSE06 DFPT permittivity and Born charges with their ground state (40 atoms, 9 k-points): 5.0 h on 32 vCPUs (AMD EPYC).", "Together these used 159 vCPU-hours."]}}